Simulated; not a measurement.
{"formula": "La3TaO7", "space_group": "Cmcm", "property": "shifts of the vibrations at Γ with pressure", "method": {"name": "harmonic modes at Γ, from force constants by perturbation theory in r²SCAN, in cells with 2% less and more volume, with the shape and atoms relaxed", "program": "The DFT code, with our own scripts for the modes and their slopes", "known_error": "In our tests on 14 insulators without moments, half of 62 measured slopes, all under 10 cm⁻¹ per GPa, were met within 0.4, and nine in ten within 1.1."}, "notes": ["A Grüneisen parameter is −d ln ν/d ln V, and a slope is that times the frequency over the bulk modulus, both at zero pressure and 0 K.", "A line whose frequency is imaginary or zero is given no shift.", "In our tests, two codes' Grüneisen parameters differed by up to 0.15 for lines above 170 cm⁻¹, and mostly by up to 0.4 for those from 90 to 150, and none under 90 was compared. For a line near 90 cm⁻¹ that pressure softens fast, they were −5.9 and −4.4.", "Polar modes are taken at their transverse frequencies.", "A negative frequency is an imaginary one.", "Wavevectors q are in the reciprocal axes of the conventional cell.", "The values leave out spin–orbit coupling.", "The remaining notes are on the crystal's structure and ground state.", "In a wide-gap oxide of Ti, V, Nb, Ta, Mo or W, the gap in r²SCAN is typically 0 to 15% below the measured edge of absorption, by our tests."], "caution": "Some of these results are doubtful; see the notes after them.", "structure": {"cell": {"a": 11.198, "b": 7.58, "c": 7.778}, "sites": [["La", "4a", 0, 0, 0], ["La", "8g", 0.227, 0.2982, 0.25], ["Ta", "4b", 0, 0.5, 0], ["O", "4c", 0, 0.4375, 0.25], ["O", "8g", 0.1301, 0.0246, 0.25], ["O", "16h", 0.1242, 0.315, 0.533]], "relaxed_in": "r²SCAN", "starting_structure": "a calculated one from the Materials Project"}, "values": {"highest_mode_slope_cm-1_per_GPa": 3.9, "highest_mode_gruneisen_parameter": 0.57, "least_gruneisen_parameter_of_modes_from_50_cm-1": 0.1, "modes": [{"frequency_cm-1": -32, "symmetry": "B1u", "allowed_in": "infrared", "gruneisen_parameter": null, "slope_cm-1_per_GPa": null, "kinetic_energy_and_motion": "La 87%"}, {"frequency_cm-1": -4, "symmetry": "B2u", "allowed_in": "infrared", "gruneisen_parameter": null, "slope_cm-1_per_GPa": null, "kinetic_energy_and_motion": "La 73%, O 22%"}, {"frequency_cm-1": 76, "symmetry": "Au", "allowed_in": "neither Raman nor infrared", "gruneisen_parameter": 0.1, "slope_cm-1_per_GPa": 0.1, "kinetic_energy_and_motion": "La 86%"}, {"frequency_cm-1": 81, "symmetry": "B3u", "allowed_in": "infrared", "gruneisen_parameter": 0.4, "slope_cm-1_per_GPa": 0.3, "kinetic_energy_and_motion": "La 66%, Ta 25%"}, {"frequency_cm-1": 83, "symmetry": "B1u", "allowed_in": "infrared", "gruneisen_parameter": 1.9, "slope_cm-1_per_GPa": 1.3, "kinetic_energy_and_motion": "Ta 60%, La 31%"}, {"frequency_cm-1": 84, "symmetry": "Ag", "allowed_in": "Raman", "gruneisen_parameter": 2.1, "slope_cm-1_per_GPa": 1.4, "kinetic_energy_and_motion": "La 96%"}, {"frequency_cm-1": 91, "symmetry": "B2u", "allowed_in": "infrared", "gruneisen_parameter": 3.5, "slope_cm-1_per_GPa": 2.5, "kinetic_energy_and_motion": "La 80%, O 18%"}, {"frequency_cm-1": 110, "symmetry": "Au", "allowed_in": "neither Raman nor infrared", "gruneisen_parameter": 1.9, "slope_cm-1_per_GPa": 1.7, "kinetic_energy_and_motion": "La 78%"}, {"frequency_cm-1": 111, "symmetry": "B1u", "allowed_in": "infrared", "gruneisen_parameter": 0.3, "slope_cm-1_per_GPa": 0.2, "kinetic_energy_and_motion": "Ta 62%, O 27%"}, {"frequency_cm-1": 117, "symmetry": "B2g", "allowed_in": "Raman", "gruneisen_parameter": 1.2, "slope_cm-1_per_GPa": 1.1, "kinetic_energy_and_motion": "O 72%, La 28%"}, {"frequency_cm-1": 120, "symmetry": "B1u", "allowed_in": "infrared", "gruneisen_parameter": 1.4, "slope_cm-1_per_GPa": 1.4, "kinetic_energy_and_motion": "La 83%"}, {"frequency_cm-1": 120, "symmetry": "B1g", "allowed_in": "Raman", "gruneisen_parameter": 3.5, "slope_cm-1_per_GPa": 3.3, "kinetic_energy_and_motion": "La 98%"}, {"frequency_cm-1": 123, "symmetry": "B1g", "allowed_in": "Raman", "gruneisen_parameter": 3.3, "slope_cm-1_per_GPa": 3.2, "kinetic_energy_and_motion": "O 92%"}, {"frequency_cm-1": 124, "symmetry": "B2u", "allowed_in": "infrared", "gruneisen_parameter": 0.1, "slope_cm-1_per_GPa": 0.1, "kinetic_energy_and_motion": "La 57%, Ta 36%"}, {"frequency_cm-1": 129, "symmetry": "Ag", "allowed_in": "Raman", "gruneisen_parameter": 1.9, "slope_cm-1_per_GPa": 1.9, "kinetic_energy_and_motion": "La 97%"}, {"frequency_cm-1": 148, "symmetry": "B3u", "allowed_in": "infrared", "gruneisen_parameter": 4.2, "slope_cm-1_per_GPa": 5.0, "kinetic_energy_and_motion": "La 54%, O 35%"}, {"frequency_cm-1": 149, "symmetry": "Au", "allowed_in": "neither Raman nor infrared", "gruneisen_parameter": 1.8, "slope_cm-1_per_GPa": 2.1, "kinetic_energy_and_motion": "Ta 41%, O 35%, La 25%"}, {"frequency_cm-1": 168, "symmetry": "B2g", "allowed_in": "Raman", "gruneisen_parameter": 1.7, "slope_cm-1_per_GPa": 2.3, "kinetic_energy_and_motion": "La 72%, O 28%"}, {"frequency_cm-1": 175, "symmetry": "B3g", "allowed_in": "Raman", "gruneisen_parameter": 1.01, "slope_cm-1_per_GPa": 1.4, "kinetic_energy_and_motion": "La 95%"}, {"frequency_cm-1": 183, "symmetry": "B3u", "allowed_in": "infrared", "gruneisen_parameter": 3.46, "slope_cm-1_per_GPa": 5.0, "kinetic_energy_and_motion": "La 52%, O 45%"}, {"frequency_cm-1": 185, "symmetry": "B1g", "allowed_in": "Raman", "gruneisen_parameter": 0.89, "slope_cm-1_per_GPa": 1.3, "kinetic_energy_and_motion": "La 79%, O 21%"}, {"frequency_cm-1": 188, "symmetry": "B2u", "allowed_in": "infrared", "gruneisen_parameter": 1.29, "slope_cm-1_per_GPa": 1.9, "kinetic_energy_and_motion": "La 77%"}, {"frequency_cm-1": 207, "symmetry": "B1u", "allowed_in": "infrared", "gruneisen_parameter": 1.97, "slope_cm-1_per_GPa": 3.2, "kinetic_energy_and_motion": "O 65%, La 19%, Ta 16%"}, {"frequency_cm-1": 217, "symmetry": "B2u", "allowed_in": "infrared", "gruneisen_parameter": 0.24, "slope_cm-1_per_GPa": 0.4, "kinetic_energy_and_motion": "Ta 68%, La 21%"}, {"frequency_cm-1": 218, "symmetry": "Au", "allowed_in": "neither Raman nor infrared", "gruneisen_parameter": 1.07, "slope_cm-1_per_GPa": 1.9, "kinetic_energy_and_motion": "O 66%, Ta 28%"}, {"frequency_cm-1": 225, "symmetry": "B1g", "allowed_in": "Raman", "gruneisen_parameter": 3.49, "slope_cm-1_per_GPa": 6.2, "kinetic_energy_and_motion": "O 99%"}, {"frequency_cm-1": 230, "symmetry": "Ag", "allowed_in": "Raman", "gruneisen_parameter": 2.18, "slope_cm-1_per_GPa": 4.0, "kinetic_energy_and_motion": "O 98%"}, {"frequency_cm-1": 244, "symmetry": "B2u", "allowed_in": "infrared", "gruneisen_parameter": 1.01, "slope_cm-1_per_GPa": 2.0, "kinetic_energy_and_motion": "O 77%"}, {"frequency_cm-1": 263, "symmetry": "B3u", "allowed_in": "infrared", "gruneisen_parameter": 1.38, "slope_cm-1_per_GPa": 2.9, "kinetic_energy_and_motion": "O 82%, La 16%"}, {"frequency_cm-1": 263, "symmetry": "B1u", "allowed_in": "infrared", "gruneisen_parameter": 1.63, "slope_cm-1_per_GPa": 3.4, "kinetic_energy_and_motion": "O 90%"}, {"frequency_cm-1": 270, "symmetry": "B3u", "allowed_in": "infrared", "gruneisen_parameter": 2.37, "slope_cm-1_per_GPa": 5.1, "kinetic_energy_and_motion": "O 62%, La 33%"}, {"frequency_cm-1": 270, "symmetry": "Au", "allowed_in": "neither Raman nor infrared", "gruneisen_parameter": 0.99, "slope_cm-1_per_GPa": 2.1, "kinetic_energy_and_motion": "O 89%"}, {"frequency_cm-1": 296, "symmetry": "B2g", "allowed_in": "Raman", "gruneisen_parameter": 1.31, "slope_cm-1_per_GPa": 3.1, "kinetic_energy_and_motion": "O 100%"}, {"frequency_cm-1": 300, "symmetry": "Au", "allowed_in": "neither Raman nor infrared", "gruneisen_parameter": 1.36, "slope_cm-1_per_GPa": 3.3, "kinetic_energy_and_motion": "O 96%"}, {"frequency_cm-1": 301, "symmetry": "B1g", "allowed_in": "Raman", "gruneisen_parameter": 2.31, "slope_cm-1_per_GPa": 5.6, "kinetic_energy_and_motion": "O 86%"}, {"frequency_cm-1": 303, "symmetry": "B3u", "allowed_in": "infrared", "gruneisen_parameter": 0.88, "slope_cm-1_per_GPa": 2.1, "kinetic_energy_and_motion": "O 83%"}, {"frequency_cm-1": 307, "symmetry": "B1u", "allowed_in": "infrared", "gruneisen_parameter": 1.02, "slope_cm-1_per_GPa": 2.5, "kinetic_energy_and_motion": "O 82%"}, {"frequency_cm-1": 316, "symmetry": "B2u", "allowed_in": "infrared", "gruneisen_parameter": 1.52, "slope_cm-1_per_GPa": 3.8, "kinetic_energy_and_motion": "O 63%, Ta 26%"}, {"frequency_cm-1": 323, "symmetry": "B3g", "allowed_in": "Raman", "gruneisen_parameter": 0.12, "slope_cm-1_per_GPa": 0.3, "kinetic_energy_and_motion": "O 97%"}, {"frequency_cm-1": 325, "symmetry": "B3u", "allowed_in": "infrared", "gruneisen_parameter": 1.04, "slope_cm-1_per_GPa": 2.7, "kinetic_energy_and_motion": "O 71%, Ta 22%"}, {"frequency_cm-1": 349, "symmetry": "B2g", "allowed_in": "Raman", "gruneisen_parameter": 0.74, "slope_cm-1_per_GPa": 2.0, "kinetic_energy_and_motion": "O 100%"}, {"frequency_cm-1": 355, "symmetry": "Ag", "allowed_in": "Raman", "gruneisen_parameter": 1.24, "slope_cm-1_per_GPa": 3.5, "kinetic_energy_and_motion": "O 97%"}, {"frequency_cm-1": 369, "symmetry": "B3g", "allowed_in": "Raman", "gruneisen_parameter": 0.96, "slope_cm-1_per_GPa": 2.8, "kinetic_energy_and_motion": "O 100%"}, {"frequency_cm-1": 371, "symmetry": "Ag", "allowed_in": "Raman", "gruneisen_parameter": 0.94, "slope_cm-1_per_GPa": 2.8, "kinetic_energy_and_motion": "O 99%"}, {"frequency_cm-1": 391, "symmetry": "B2u", "allowed_in": "infrared", "gruneisen_parameter": 1.16, "slope_cm-1_per_GPa": 3.6, "kinetic_energy_and_motion": "O 91%"}, {"frequency_cm-1": 406, "symmetry": "B1g", "allowed_in": "Raman", "gruneisen_parameter": 0.79, "slope_cm-1_per_GPa": 2.6, "kinetic_energy_and_motion": "O 100%"}, {"frequency_cm-1": 407, "symmetry": "B2u", "allowed_in": "infrared", "gruneisen_parameter": 0.75, "slope_cm-1_per_GPa": 2.4, "kinetic_energy_and_motion": "O 92%"}, {"frequency_cm-1": 435, "symmetry": "Ag", "allowed_in": "Raman", "gruneisen_parameter": 0.76, "slope_cm-1_per_GPa": 2.6, "kinetic_energy_and_motion": "O 100%"}, {"frequency_cm-1": 435, "symmetry": "B3u", "allowed_in": "infrared", "gruneisen_parameter": 1.26, "slope_cm-1_per_GPa": 4.4, "kinetic_energy_and_motion": "O 97%"}, {"frequency_cm-1": 436, "symmetry": "B2u", "allowed_in": "infrared", "gruneisen_parameter": 0.78, "slope_cm-1_per_GPa": 2.7, "kinetic_energy_and_motion": "O 99%"}, {"frequency_cm-1": 446, "symmetry": "B1u", "allowed_in": "infrared", "gruneisen_parameter": 1.24, "slope_cm-1_per_GPa": 4.4, "kinetic_energy_and_motion": "O 97%; stretches Ta–O"}, {"frequency_cm-1": 446, "symmetry": "B1g", "allowed_in": "Raman", "gruneisen_parameter": 1.28, "slope_cm-1_per_GPa": 4.6, "kinetic_energy_and_motion": "O 100%"}, {"frequency_cm-1": 447, "symmetry": "B3g", "allowed_in": "Raman", "gruneisen_parameter": 0.89, "slope_cm-1_per_GPa": 3.2, "kinetic_energy_and_motion": "O 99%"}, {"frequency_cm-1": 451, "symmetry": "Au", "allowed_in": "neither Raman nor infrared", "gruneisen_parameter": 1.67, "slope_cm-1_per_GPa": 6.0, "kinetic_energy_and_motion": "O 96%; stretches Ta–O"}, {"frequency_cm-1": 506, "symmetry": "Ag", "allowed_in": "Raman", "gruneisen_parameter": 1.1, "slope_cm-1_per_GPa": 4.4, "kinetic_energy_and_motion": "O 100%"}, {"frequency_cm-1": 526, "symmetry": "B2u", "allowed_in": "infrared", "gruneisen_parameter": 1.12, "slope_cm-1_per_GPa": 4.7, "kinetic_energy_and_motion": "O 94%"}, {"frequency_cm-1": 527, "symmetry": "B3u", "allowed_in": "infrared", "gruneisen_parameter": 1.27, "slope_cm-1_per_GPa": 5.3, "kinetic_energy_and_motion": "O 99%"}, {"frequency_cm-1": 545, "symmetry": "B2g", "allowed_in": "Raman", "gruneisen_parameter": 1.26, "slope_cm-1_per_GPa": 5.5, "kinetic_energy_and_motion": "O 100%; stretches Ta–O"}, {"frequency_cm-1": 582, "symmetry": "B1u", "allowed_in": "infrared", "gruneisen_parameter": 1.08, "slope_cm-1_per_GPa": 5.0, "kinetic_energy_and_motion": "O 100%; stretches Ta–O"}, {"frequency_cm-1": 594, "symmetry": "B3g", "allowed_in": "Raman", "gruneisen_parameter": 1.17, "slope_cm-1_per_GPa": 5.5, "kinetic_energy_and_motion": "O 100%; stretches Ta–O"}, {"frequency_cm-1": 620, "symmetry": "B1g", "allowed_in": "Raman", "gruneisen_parameter": 0.85, "slope_cm-1_per_GPa": 4.2, "kinetic_energy_and_motion": "O 100%; stretches Ta–O"}, {"frequency_cm-1": 715, "symmetry": "Ag", "allowed_in": "Raman", "gruneisen_parameter": 0.74, "slope_cm-1_per_GPa": 4.2, "kinetic_energy_and_motion": "O 100%; stretches Ta–O"}, {"frequency_cm-1": 843, "symmetry": "B3g", "allowed_in": "Raman", "gruneisen_parameter": 0.57, "slope_cm-1_per_GPa": 3.9, "kinetic_energy_and_motion": "O 100%; stretches Ta–O"}], "bulk_modulus_GPa": 125, "percent_change_of_axes_for_1_percent_of_volume": {"a": 0.15, "b": 0.54, "c": 0.31}}, "ground_state": {"method": "r²SCAN", "program": "dft", "energy_above_hull_meV_per_atom": 0, "magnetic_order": "none"}, "notes_on_the_results": {"notes": ["The lowest frequency is too near zero to tell whether the crystal would distort, since for such a vibration a real one under 60 cm⁻¹ can't be told from an imaginary one.", "Its harmonic spectrum, by frozen waves, has a mode of 42i cm⁻¹ at the zone-boundary point q = (1, 0, 0), so the crystal may distort at 0 K, and all of this is for the undistorted structure."]}, "run_times": {"this_property": ["r²SCAN relaxation in a fixed cell, 6 runs (22 atoms, 128 k-points): from 13 s (2 steps) to 27 s (5 steps) on 16 vCPUs (AMD EPYC), summing to 2.1 min.", "r²SCAN DFPT Γ-point phonons with their ground state, 3 runs (22 atoms, 36 k-points): 35 to 51 s each on 16 vCPUs (AMD EPYC), summing to 2.1 min.", "Together these used 67 vCPU-minutes."]}}